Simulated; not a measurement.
{"formula": "RaGd2Si3O10", "space_group": "P2_1/m", "property": "relaxed structure and formation energy", "method": {"name": "r²SCAN", "program": "dft", "known_error": "On oxides and halides in our tests, it missed measured formation enthalpies by 0.07 eV per atom and volumes by 1% on average."}, "notes": ["DFT took every step of the relaxation. No distortion of lower symmetry was looked for, except any that an order of spins or orbitals brings, so the crystal may be unstable against one.", "The values with spin–orbit coupling rest on a further run, with no atom moved and the spins started along c. All the others leave it out.", "The hull is built from a list of measured and predicted phases of these elements, in the same method. Most of those were relaxed by a learned potential and then loosely by DFT, which in a few left the potential's cell as it was.", "A label such as Si1 counts that element's sites, in the structure's order.", "Our list of phases has no other structure of this formula, so none was compared.", "Nearly all the compounds of Ra from which the hull is built are copies of like elements' compounds, so a missing competing phase is likelier than usual.", "Radium has no stable isotope, so this crystal is radioactive.", "The gap in r²SCAN is typically 20 to 30% too narrow, by our tests.", "With spin–orbit coupling a gap in r²SCAN is usually too narrow, so it needn't be nearer the real one than the gap without.", "r²SCAN can choose the wrong magnetic order, or give one to a crystal that really has none."], "values": {"formation_energy_eV_per_atom": -3.38, "energy_above_hull_meV_per_atom": 0, "cohesive_energy_eV_per_atom": 6.62, "band_gap_eV": 5.02, "gap_is_direct": true, "least_direct_gap_eV": 5.02, "density_g_per_cm3": 5.78, "volume_Å3_per_atom": 14.1, "magnetic_order": "antiferromagnetic", "kind_of_order_is_decided_in_this_method": true, "net_moment_μB_per_formula_unit": 0.0, "formation_energy_with_spin_orbit_eV_per_atom": -3.379, "band_gap_with_spin_orbit_eV": 4.86, "dimensions_of_bonding": 3, "is_polar": false, "nearest_neighbours_Å": {"Si–O": 1.61, "Gd–O": 2.24, "Ra–O": 2.79}, "neighbours": {"Ra": "12 O at 2.79 to 3.51 Å [1 more O at 4.13 Å]", "Gd": "6 O at 2.24 to 2.39 Å", "Si1 and Si2": "4 O at 1.61 to 1.68 Å [SiO₄ tetrahedron, angles 106 to 114°]", "O1 and O2": "1 Si at 1.61 to 1.62 Å, 2 Gd at 2.34 to 2.39 Å and 1 Ra at 2.94 to 3.02 Å", "O3": "1 Si at 1.64 Å, 2 Gd at 2.32 and 2.36 Å and 1 Ra at 3.43 Å", "O4": "1 Si at 1.61 Å, 1 Gd at 2.24 Å and 2 Ra at 2.79 and 3.51 Å", "O5": "1 Si at 1.61 Å, 1 Gd at 2.24 Å and 1 Ra at 2.97 Å", "O6": "2 Si at 1.64 and 1.68 Å (137° apart) and 1 Ra at 3.10 Å"}, "shortest_distances_of_other_pairs_Å": {"Si–Si": 3.09, "Gd–Si": 3.43, "Ra–Si": 3.56, "Gd–Gd": 3.62, "Ra–Gd": 3.95}, "lowest_mixture_of_other_formulas": [{"formula": "Ra2Gd2Si4O13", "space_group": "C2/c", "share_of_atoms": 0.656, "formation_energy_eV_per_atom": -3.342, "structure_is_by_analogy": true}, {"formula": "Gd2Si2O7", "space_group": "Pnma", "share_of_atoms": 0.344, "formation_energy_eV_per_atom": -3.442, "structure_is_from": "the Materials Project"}], "energy_above_that_mixture_meV_per_atom": -4}, "structure": {"cell": {"a": 5.442, "b": 12.425, "c": 6.972, "beta": 106.86}, "sites": [["Ra", "2e", 0.2385, 0.25, 0.4704], ["Gd", "4f", 0.1538, 0.5984, 0.1875], ["Si", "2e", 0.4199, 0.25, 0.0033], ["Si", "4f", 0.3076, 0.5643, 0.7207], ["O", "2e", 0.1277, 0.25, 0.8583], ["O", "2e", 0.6283, 0.25, 0.8795], ["O", "4f", 0.0977, 0.5552, 0.8479], ["O", "4f", 0.1781, 0.6244, 0.5103], ["O", "4f", 0.4327, 0.0506, 0.6998], ["O", "4f", 0.4532, 0.1441, 0.1497]], "relaxed_in": "r²SCAN", "before_relaxation": {"source": "a guess, made by putting other elements into another crystal's structure, with its cell estimated from like compounds, by learned potentials and a fit to DFT's volumes", "space_group": "P2_1/m", "cell": {"a": 5.456, "b": 12.284, "c": 6.944, "beta": 106.31}, "sites": [["Ra", "2e", 0.2423, 0.25, 0.4854], ["Gd", "4f", 0.1617, 0.5979, 0.1877], ["Si", "2e", 0.4171, 0.25, 0.0125], ["Si", "4f", 0.3011, 0.5632, 0.7145], ["O", "2e", 0.1254, 0.25, 0.8701], ["O", "2e", 0.6198, 0.25, 0.8818], ["O", "4f", 0.1015, 0.5531, 0.8513], ["O", "4f", 0.1619, 0.6236, 0.5063], ["O", "4f", 0.4257, 0.0529, 0.6881], ["O", "4f", 0.4567, 0.1434, 0.1618]]}}, "notes_on_the_results": {"notes": ["Through its 12 O, Ra shares faces with 2 Gd, edges with 2 Ra, 2 Gd and 6 Si, and corners with 4 Gd and 2 Si. Through its 6 O, Gd shares a face with 1 Ra, edges with 1 Ra and 2 Gd, and corners with 2 Ra and 6 Si. Through its 4 O, Si1 shares edges with 2 Ra, and corners with 4 Gd and 2 Si (Si–O–Si 137°). Through its 4 O, Si2 shares edges with 2 Ra, and corners with 1 Ra, 4 Gd and 1 Si (Si–O–Si 137°).", "The formation energy is relative to bcc Ra, ferromagnetic hcp Gd, diamond Si and O₂ molecules.", "The relaxed crystal is itself among the listed phases, one built by analogy with a form of BaGd₂Si₃O₁₀.", "The band gap is direct, at Γ."]}, "run_times": {"relaxation_and_ground_state": ["r²SCAN single point, 18 runs (spin-polarised): from 13 s (64 atoms, 6 k-points, light settings) to 4.1 min (32 atoms, 80 k-points) on 16 vCPUs, summing to 23 min.", "r²SCAN single point, 4 runs (32 atoms, spin-polarised, light settings): from 63 s to 92 s (both of those: 12 k-points) on 4 vCPUs (Intel Xeon), summing to 5.6 min.", "r²SCAN relaxation (32 atoms, 20 k-points, spin-polarised, 9 steps): 3.8 min on 16 vCPUs (Intel Xeon).", "r²SCAN single point with band energies, 3 runs (32 atoms, spin-polarised): from 50 s (12 k-points, bands at 12 k-points) to 4.7 min (80 k-points, bands at 80 k-points) on 16 vCPUs (Intel Xeon), summing to 9.1 min.", "r²SCAN+SOC single point with band energies, 2 runs (32 atoms, 12 k-points): 7.5 min (bands at 12 k-points) and 54 min (with a search for the band edges over many further k-points) on 16 vCPUs (Intel Xeon).", "Together these used 26 vCPU-hours."]}}